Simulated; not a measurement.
{"series": "XPS shifts: pairs of H in oxygen vacancies in amorphous InGaZnO₄", "what_changes": "its density, by the room that its melt was given", "about": "These values are gathered from the members' own records, and the series may have further members that aren't given here. A pair of members is compared in the methods that have both. The methods disagree on it if two put it in opposite orders, each by more than any stated margin, and it's otherwise too close to tell if one is within that margin. Signs are counted likewise. A percentage is null where the mean size is within the margin. Agreement between methods doesn't show that they're right.", "quantities": [{"quantity": "the mean over a film of the Ga 2p shift of the nearest metal to an H on metal at charge +2, with the hole, in eV", "methods_and_checks": ["Plane-wave PAW DFT in VASP 6.6.1, with the potentials In_d, Ga_d_GW, Zn, O and H, at 450 eV, in a periodic amorphous cell of about 72 metal atoms, made self-consistent at the one k-point (¼, ¼, ¼). Each run begins with a rough one in PBEsol, which in a charged cell gives a BRMIX warning, as it starts from neutral atoms. Every run is a single point at a structure that r²SCAN relaxed in our DFT code, in a cell that a learned potential had quenched. A defect's structure is a minimum from a search about one site. It needn't be the lowest there, nor its charge the stable one. The cell has one defect for about 100 O, and a uniform background cancels any charge. Its O are matched to the perfect film's by the least movement, which also names any vacant site, and a distance from the defect is from the nearest of that site and its H. r²SCAN and LAK are meta-GGAs, and HSE06 is a screened hybrid. A shift is a core electron's binding energy, as XPS sees it, less its element's mean in the perfect cell. An initial-state shift has no hole, and is that of the depth of r²SCAN's 1s level, for the metals too. A shift with the hole comes from the cost in total energy of taking an electron from one atom's O 1s, In 3d, Ga 2p or Zn 2p shell and out of the cell, while the valence electrons relax, without spin, and the atoms and the other core electrons are held. That cost less the 1s level's depth is set against its mean over eight O, or two atoms of that metal, drawn at random from the perfect cell, and the difference is added to the initial-state shift. A defect's cell is aligned with the perfect one on the levels of the half of the atoms that lie furthest from the defect. The atoms described are any hydroxyl's O, the nearest metal to any H on metal and, where electrons are trapped, the nearby metal or pair of metals whose spheres gain most s electrons in r²SCAN. Beside an H, those must also match the metals that hold the electrons in our DFT code. If that leaves no O or no metal, the most changed one is added, which is that within 4 Å whose 1s level the defect moves most, up or down. In, Ga and Zn count as bonded to O within 2.65, 2.35 and 2.5 Å, and to H within 2.45, 2.2 and 2.25, and H to O within 1.3. An initial-state shift can have the wrong sign beside a defect: in our first 450 or so defects, r²SCAN's hole added 0.4 to 1.0 eV at a hydroxyl, and took 0.3 to 1.0 eV from a metal with trapped electrons, 0.2 ± 0.1 from a hydride's metal and 0.1 ± 0.2 from an O beside a vacancy. Beside a charged defect that was alone, with no free carriers, the shifts would be roughly 0.2 eV higher for each positive charge and lower for each negative one, which can be 100% of them, and that isn't added. The few drawn atoms leave the zero of the shifts with a hole unsure by about 0.04 eV, or 8% of a shift of 0.5 eV. In five defects' cells, a cutoff of 600 eV or four k-points moved r²SCAN's shifts by at most 0.01 eV, or 2% of their mean size. Between gases, such shifts were within about 5% of those of PySCF with all electrons, though each metal had only two or three gases. No larger cell was tried, and no second code has repeated a film. Against hydroxyls' measured O 1s shifts in eight crystalline hydroxides and oxyhydroxides, r²SCAN's were 14% (0.16 eV) off on average, mostly too small, which passes our bar of 25%. LAK's and HSE06's were 12% off. In amorphous InGaZnO₄, ZnGa₂O₄ and ZnAl₂O₄, seven separations of O 1s from a metal's line, less the same in that metal's own oxide, were 92% (0.23 eV) off in r²SCAN, which misses that bar, though the sources themselves scatter by 0.1 to 0.3 eV. The shifts of metal–metal bonds in GaSe and InSe had the right sign and were 33% too small, but are too few for a test. No shift at a vacancy or a hydride was checked. Sites with no such form, which can be most of them, give no value. Two sites that lead to one form count once, and a quantity is over those that have it in all its methods. The methods share their atoms, so they can agree on a difference that is only the sample's scatter."], "members": [{"member": "5.84 g/cm³, cooled at 10 K/ps", "note": "Over 6 values, with a standard error of about 0.09. In 1, the form leaves a lasting rearrangement of the film.", "r²SCAN": 0.35, "LAK": 0.36, "HSE06": 0.36}, {"member": "5.53 g/cm³, cooled at 10 K/ps", "note": "Over 4 values, with a standard error of about 0.14. In 1, the form leaves a lasting rearrangement of the film.", "r²SCAN": 0.25, "LAK": 0.25, "HSE06": 0.26}, {"member": "5.24 g/cm³, cooled at 10 K/ps", "note": "Over 6 values, with a standard error of about 0.05. In 1, the form leaves a lasting rearrangement of the film.", "r²SCAN": 0.32, "LAK": 0.33, "HSE06": 0.33}, {"member": "4.75 g/cm³, cooled at 10 K/ps", "note": "Over 6 values, with a standard error of about 0.18.", "r²SCAN": 0.56, "LAK": 0.59, "HSE06": 0.6}], "agreement": {"margin": 0.26, "all methods": {"on_each_member's_sign": {"agree": 3, "disagree": 0, "too_close_to_tell": 1}, "on_each_pair's_order": {"agree": 1, "disagree": 0, "too_close_to_tell": 5}}, "LAK against r²SCAN": {"on_each_member's_sign": {"agree": 3, "disagree": 0, "too_close_to_tell": 1}, "on_each_pair's_order": {"agree": 1, "disagree": 0, "too_close_to_tell": 5}, "mean_difference": 0.0125, "mean_absolute_difference_as_percent_of_the_mean_size": 3.4, "mean_absolute_difference_in_changes_between_members_as_percent_of_their_mean_size": null}, "HSE06 against r²SCAN": {"on_each_member's_sign": {"agree": 3, "disagree": 0, "too_close_to_tell": 1}, "on_each_pair's_order": {"agree": 1, "disagree": 0, "too_close_to_tell": 5}, "mean_difference": 0.0175, "mean_absolute_difference_as_percent_of_the_mean_size": 4.7, "mean_absolute_difference_in_changes_between_members_as_percent_of_their_mean_size": null}}}, {"quantity": "the mean over a film of the Ga 2p shift of the nearest metal to an H on metal at charge 0, with the hole, in eV", "methods_and_checks": ["Plane-wave PAW DFT in VASP 6.6.1, with the potentials In_d, Ga_d_GW, Zn, O and H, at 450 eV, in a periodic amorphous cell of about 72 metal atoms, made self-consistent at the one k-point (¼, ¼, ¼). Each run begins with a rough one in PBEsol, which in a charged cell gives a BRMIX warning, as it starts from neutral atoms. Every run is a single point at a structure that r²SCAN relaxed in our DFT code, in a cell that a learned potential had quenched. A defect's structure is a minimum from a search about one site. It needn't be the lowest there, nor its charge the stable one. The cell has one defect for about 100 O, and a uniform background cancels any charge. Its O are matched to the perfect film's by the least movement, which also names any vacant site, and a distance from the defect is from the nearest of that site and its H. r²SCAN and LAK are meta-GGAs, and HSE06 is a screened hybrid. A shift is a core electron's binding energy, as XPS sees it, less its element's mean in the perfect cell. An initial-state shift has no hole, and is that of the depth of r²SCAN's 1s level, for the metals too. A shift with the hole comes from the cost in total energy of taking an electron from one atom's O 1s, In 3d, Ga 2p or Zn 2p shell and out of the cell, while the valence electrons relax, without spin, and the atoms and the other core electrons are held. That cost less the 1s level's depth is set against its mean over eight O, or two atoms of that metal, drawn at random from the perfect cell, and the difference is added to the initial-state shift. A defect's cell is aligned with the perfect one on the levels of the half of the atoms that lie furthest from the defect. The atoms described are any hydroxyl's O, the nearest metal to any H on metal and, where electrons are trapped, the nearby metal or pair of metals whose spheres gain most s electrons in r²SCAN. Beside an H, those must also match the metals that hold the electrons in our DFT code. If that leaves no O or no metal, the most changed one is added, which is that within 4 Å whose 1s level the defect moves most, up or down. In, Ga and Zn count as bonded to O within 2.65, 2.35 and 2.5 Å, and to H within 2.45, 2.2 and 2.25, and H to O within 1.3. An initial-state shift can have the wrong sign beside a defect: in our first 450 or so defects, r²SCAN's hole added 0.4 to 1.0 eV at a hydroxyl, and took 0.3 to 1.0 eV from a metal with trapped electrons, 0.2 ± 0.1 from a hydride's metal and 0.1 ± 0.2 from an O beside a vacancy. Beside a charged defect that was alone, with no free carriers, the shifts would be roughly 0.2 eV higher for each positive charge and lower for each negative one, which can be 100% of them, and that isn't added. The few drawn atoms leave the zero of the shifts with a hole unsure by about 0.04 eV, or 8% of a shift of 0.5 eV. In five defects' cells, a cutoff of 600 eV or four k-points moved r²SCAN's shifts by at most 0.01 eV, or 2% of their mean size. Between gases, such shifts were within about 5% of those of PySCF with all electrons, though each metal had only two or three gases. No larger cell was tried, and no second code has repeated a film. Against hydroxyls' measured O 1s shifts in eight crystalline hydroxides and oxyhydroxides, r²SCAN's were 14% (0.16 eV) off on average, mostly too small, which passes our bar of 25%. LAK's and HSE06's were 12% off. In amorphous InGaZnO₄, ZnGa₂O₄ and ZnAl₂O₄, seven separations of O 1s from a metal's line, less the same in that metal's own oxide, were 92% (0.23 eV) off in r²SCAN, which misses that bar, though the sources themselves scatter by 0.1 to 0.3 eV. The shifts of metal–metal bonds in GaSe and InSe had the right sign and were 33% too small, but are too few for a test. No shift at a vacancy or a hydride was checked. Sites with no such form, which can be most of them, give no value. Two sites that lead to one form count once, and a quantity is over those that have it in all its methods. The methods share their atoms, so they can agree on a difference that is only the sample's scatter."], "members": [{"member": "5.84 g/cm³, cooled at 10 K/ps", "note": "Over 7 values, with a standard error of about 0.08. In 3, the form leaves a lasting rearrangement of the film.", "r²SCAN": 0.08, "LAK": 0.08, "HSE06": 0.08}, {"member": "5.53 g/cm³, cooled at 10 K/ps", "note": "Over 6 values, with a standard error of about 0.12. In 2, the form leaves a lasting rearrangement of the film.", "r²SCAN": -0.05, "LAK": -0.05, "HSE06": -0.05}, {"member": "5.24 g/cm³, cooled at 10 K/ps", "note": "Over 9 values, with a standard error of about 0.05. In 3, the form leaves a lasting rearrangement of the film.", "r²SCAN": 0.14, "LAK": 0.16, "HSE06": 0.14}, {"member": "4.75 g/cm³, cooled at 10 K/ps", "note": "Over 8 values, with a standard error of about 0.07. In 2, the form leaves a lasting rearrangement of the film. In 1, the form lies over another that a wider search found at its site.", "r²SCAN": 0.01, "LAK": 0.01, "HSE06": 0.01}], "agreement": {"margin": 0.17, "all methods": {"on_each_member's_sign": {"agree": 0, "disagree": 0, "too_close_to_tell": 4}, "on_each_pair's_order": {"agree": 1, "disagree": 0, "too_close_to_tell": 5}}, "LAK against r²SCAN": {"on_each_member's_sign": {"agree": 0, "disagree": 0, "too_close_to_tell": 4}, "on_each_pair's_order": {"agree": 1, "disagree": 0, "too_close_to_tell": 5}, "mean_difference": 0.005, "mean_absolute_difference_as_percent_of_the_mean_size": null, "mean_absolute_difference_in_changes_between_members_as_percent_of_their_mean_size": null}, "HSE06 against r²SCAN": {"on_each_member's_sign": {"agree": 0, "disagree": 0, "too_close_to_tell": 4}, "on_each_pair's_order": {"agree": 1, "disagree": 0, "too_close_to_tell": 5}, "mean_difference": 0.0, "mean_absolute_difference_as_percent_of_the_mean_size": null, "mean_absolute_difference_in_changes_between_members_as_percent_of_their_mean_size": null}}}, {"quantity": "the mean over a film of the In 3d shift of the nearest metal to an H on metal at charge 0, with the hole, in eV", "methods_and_checks": ["Plane-wave PAW DFT in VASP 6.6.1, with the potentials In_d, Ga_d_GW, Zn, O and H, at 450 eV, in a periodic amorphous cell of about 72 metal atoms, made self-consistent at the one k-point (¼, ¼, ¼). Each run begins with a rough one in PBEsol, which in a charged cell gives a BRMIX warning, as it starts from neutral atoms. Every run is a single point at a structure that r²SCAN relaxed in our DFT code, in a cell that a learned potential had quenched. A defect's structure is a minimum from a search about one site. It needn't be the lowest there, nor its charge the stable one. The cell has one defect for about 100 O, and a uniform background cancels any charge. Its O are matched to the perfect film's by the least movement, which also names any vacant site, and a distance from the defect is from the nearest of that site and its H. r²SCAN and LAK are meta-GGAs, and HSE06 is a screened hybrid. A shift is a core electron's binding energy, as XPS sees it, less its element's mean in the perfect cell. An initial-state shift has no hole, and is that of the depth of r²SCAN's 1s level, for the metals too. A shift with the hole comes from the cost in total energy of taking an electron from one atom's O 1s, In 3d, Ga 2p or Zn 2p shell and out of the cell, while the valence electrons relax, without spin, and the atoms and the other core electrons are held. That cost less the 1s level's depth is set against its mean over eight O, or two atoms of that metal, drawn at random from the perfect cell, and the difference is added to the initial-state shift. A defect's cell is aligned with the perfect one on the levels of the half of the atoms that lie furthest from the defect. The atoms described are any hydroxyl's O, the nearest metal to any H on metal and, where electrons are trapped, the nearby metal or pair of metals whose spheres gain most s electrons in r²SCAN. Beside an H, those must also match the metals that hold the electrons in our DFT code. If that leaves no O or no metal, the most changed one is added, which is that within 4 Å whose 1s level the defect moves most, up or down. In, Ga and Zn count as bonded to O within 2.65, 2.35 and 2.5 Å, and to H within 2.45, 2.2 and 2.25, and H to O within 1.3. An initial-state shift can have the wrong sign beside a defect: in our first 450 or so defects, r²SCAN's hole added 0.4 to 1.0 eV at a hydroxyl, and took 0.3 to 1.0 eV from a metal with trapped electrons, 0.2 ± 0.1 from a hydride's metal and 0.1 ± 0.2 from an O beside a vacancy. Beside a charged defect that was alone, with no free carriers, the shifts would be roughly 0.2 eV higher for each positive charge and lower for each negative one, which can be 100% of them, and that isn't added. The few drawn atoms leave the zero of the shifts with a hole unsure by about 0.04 eV, or 8% of a shift of 0.5 eV. In five defects' cells, a cutoff of 600 eV or four k-points moved r²SCAN's shifts by at most 0.01 eV, or 2% of their mean size. Between gases, such shifts were within about 5% of those of PySCF with all electrons, though each metal had only two or three gases. No larger cell was tried, and no second code has repeated a film. Against hydroxyls' measured O 1s shifts in eight crystalline hydroxides and oxyhydroxides, r²SCAN's were 14% (0.16 eV) off on average, mostly too small, which passes our bar of 25%. LAK's and HSE06's were 12% off. In amorphous InGaZnO₄, ZnGa₂O₄ and ZnAl₂O₄, seven separations of O 1s from a metal's line, less the same in that metal's own oxide, were 92% (0.23 eV) off in r²SCAN, which misses that bar, though the sources themselves scatter by 0.1 to 0.3 eV. The shifts of metal–metal bonds in GaSe and InSe had the right sign and were 33% too small, but are too few for a test. No shift at a vacancy or a hydride was checked. Sites with no such form, which can be most of them, give no value. Two sites that lead to one form count once, and a quantity is over those that have it in all its methods. The methods share their atoms, so they can agree on a difference that is only the sample's scatter."], "members": [{"member": "5.84 g/cm³, cooled at 10 K/ps", "note": "Over 8 values, with a standard error of about 0.06. In 4, the form leaves a lasting rearrangement of the film.", "r²SCAN": 0.04, "LAK": 0.04, "HSE06": 0.02}, {"member": "5.53 g/cm³, cooled at 10 K/ps", "note": "Over 6 values, with a standard error of about 0.06. In 2, the form relaxes to another structure in HSE06.", "r²SCAN": 0.05, "LAK": 0.06, "HSE06": 0.03}, {"member": "4.75 g/cm³, cooled at 10 K/ps", "note": "Over 6 values, with a standard error of about 0.07. In 1, the form lies over another that a wider search found at its site. In 1, the form leaves a lasting rearrangement of the film.", "r²SCAN": 0.13, "LAK": 0.15, "HSE06": 0.11}], "agreement": {"margin": 0.1, "all methods": {"on_each_member's_sign": {"agree": 1, "disagree": 0, "too_close_to_tell": 2}, "on_each_pair's_order": {"agree": 0, "disagree": 0, "too_close_to_tell": 3}}, "LAK against r²SCAN": {"on_each_member's_sign": {"agree": 1, "disagree": 0, "too_close_to_tell": 2}, "on_each_pair's_order": {"agree": 0, "disagree": 0, "too_close_to_tell": 3}, "mean_difference": 0.01, "mean_absolute_difference_as_percent_of_the_mean_size": null, "mean_absolute_difference_in_changes_between_members_as_percent_of_their_mean_size": null}, "HSE06 against r²SCAN": {"on_each_member's_sign": {"agree": 1, "disagree": 0, "too_close_to_tell": 2}, "on_each_pair's_order": {"agree": 0, "disagree": 0, "too_close_to_tell": 3}, "mean_difference": -0.02, "mean_absolute_difference_as_percent_of_the_mean_size": null, "mean_absolute_difference_in_changes_between_members_as_percent_of_their_mean_size": null}}}, {"quantity": "the mean over a film of the O 1s shift of a hydroxyl's O at charge +2, with the hole, in eV", "methods_and_checks": ["Plane-wave PAW DFT in VASP 6.6.1, with the potentials In_d, Ga_d_GW, Zn, O and H, at 450 eV, in a periodic amorphous cell of about 72 metal atoms, made self-consistent at the one k-point (¼, ¼, ¼). Each run begins with a rough one in PBEsol, which in a charged cell gives a BRMIX warning, as it starts from neutral atoms. Every run is a single point at a structure that r²SCAN relaxed in our DFT code, in a cell that a learned potential had quenched. A defect's structure is a minimum from a search about one site. It needn't be the lowest there, nor its charge the stable one. The cell has one defect for about 100 O, and a uniform background cancels any charge. Its O are matched to the perfect film's by the least movement, which also names any vacant site, and a distance from the defect is from the nearest of that site and its H. r²SCAN and LAK are meta-GGAs, and HSE06 is a screened hybrid. A shift is a core electron's binding energy, as XPS sees it, less its element's mean in the perfect cell. An initial-state shift has no hole, and is that of the depth of r²SCAN's 1s level, for the metals too. A shift with the hole comes from the cost in total energy of taking an electron from one atom's O 1s, In 3d, Ga 2p or Zn 2p shell and out of the cell, while the valence electrons relax, without spin, and the atoms and the other core electrons are held. That cost less the 1s level's depth is set against its mean over eight O, or two atoms of that metal, drawn at random from the perfect cell, and the difference is added to the initial-state shift. A defect's cell is aligned with the perfect one on the levels of the half of the atoms that lie furthest from the defect. The atoms described are any hydroxyl's O, the nearest metal to any H on metal and, where electrons are trapped, the nearby metal or pair of metals whose spheres gain most s electrons in r²SCAN. Beside an H, those must also match the metals that hold the electrons in our DFT code. If that leaves no O or no metal, the most changed one is added, which is that within 4 Å whose 1s level the defect moves most, up or down. In, Ga and Zn count as bonded to O within 2.65, 2.35 and 2.5 Å, and to H within 2.45, 2.2 and 2.25, and H to O within 1.3. An initial-state shift can have the wrong sign beside a defect: in our first 450 or so defects, r²SCAN's hole added 0.4 to 1.0 eV at a hydroxyl, and took 0.3 to 1.0 eV from a metal with trapped electrons, 0.2 ± 0.1 from a hydride's metal and 0.1 ± 0.2 from an O beside a vacancy. Beside a charged defect that was alone, with no free carriers, the shifts would be roughly 0.2 eV higher for each positive charge and lower for each negative one, which can be 100% of them, and that isn't added. The few drawn atoms leave the zero of the shifts with a hole unsure by about 0.04 eV, or 8% of a shift of 0.5 eV. In five defects' cells, a cutoff of 600 eV or four k-points moved r²SCAN's shifts by at most 0.01 eV, or 2% of their mean size. Between gases, such shifts were within about 5% of those of PySCF with all electrons, though each metal had only two or three gases. No larger cell was tried, and no second code has repeated a film. Against hydroxyls' measured O 1s shifts in eight crystalline hydroxides and oxyhydroxides, r²SCAN's were 14% (0.16 eV) off on average, mostly too small, which passes our bar of 25%. LAK's and HSE06's were 12% off. In amorphous InGaZnO₄, ZnGa₂O₄ and ZnAl₂O₄, seven separations of O 1s from a metal's line, less the same in that metal's own oxide, were 92% (0.23 eV) off in r²SCAN, which misses that bar, though the sources themselves scatter by 0.1 to 0.3 eV. The shifts of metal–metal bonds in GaSe and InSe had the right sign and were 33% too small, but are too few for a test. No shift at a vacancy or a hydride was checked. Sites with no such form, which can be most of them, give no value. Two sites that lead to one form count once, and a quantity is over those that have it in all its methods. The methods share their atoms, so they can agree on a difference that is only the sample's scatter."], "members": [{"member": "5.84 g/cm³, cooled at 10 K/ps", "note": "Over 15 values, with a standard error of about 0.12. In 2, the form leaves a lasting rearrangement of the film. In 1, the form relaxes to another structure in HSE06.", "r²SCAN": 1.43, "LAK": 1.55, "HSE06": 1.44}, {"member": "5.53 g/cm³, cooled at 10 K/ps", "note": "Over 8 values, with a standard error of about 0.14. In 1, the form leaves a lasting rearrangement of the film.", "r²SCAN": 1.76, "LAK": 1.9, "HSE06": 1.79}, {"member": "5.24 g/cm³, cooled at 10 K/ps", "note": "Over 8 values, with a standard error of about 0.19. In 1, the form leaves a lasting rearrangement of the film.", "r²SCAN": 1.53, "LAK": 1.67, "HSE06": 1.56}, {"member": "4.75 g/cm³, cooled at 10 K/ps", "note": "Over 8 values, with a standard error of about 0.10. In 1, the form leaves a lasting rearrangement of the film.", "r²SCAN": 2.07, "LAK": 2.2, "HSE06": 2.12}], "agreement": {"margin": 0.26, "all methods": {"on_each_member's_sign": {"agree": 4, "disagree": 0}, "on_each_pair's_order": {"agree": 4, "disagree": 0, "too_close_to_tell": 2}}, "LAK against r²SCAN": {"on_each_member's_sign": {"agree": 4, "disagree": 0}, "on_each_pair's_order": {"agree": 4, "disagree": 0, "too_close_to_tell": 2}, "mean_difference": 0.133, "mean_absolute_difference_as_percent_of_the_mean_size": 7.8, "mean_absolute_difference_in_changes_between_members_as_percent_of_their_mean_size": 3.3}, "HSE06 against r²SCAN": {"on_each_member's_sign": {"agree": 4, "disagree": 0}, "on_each_pair's_order": {"agree": 4, "disagree": 0, "too_close_to_tell": 2}, "mean_difference": 0.03, "mean_absolute_difference_as_percent_of_the_mean_size": 1.8, "mean_absolute_difference_in_changes_between_members_as_percent_of_their_mean_size": 5.6}}}, {"quantity": "the mean over a film of the O 1s shift of the most changed O within 4 Å at charge 0, with the hole, in eV", "methods_and_checks": ["Plane-wave PAW DFT in VASP 6.6.1, with the potentials In_d, Ga_d_GW, Zn, O and H, at 450 eV, in a periodic amorphous cell of about 72 metal atoms, made self-consistent at the one k-point (¼, ¼, ¼). Each run begins with a rough one in PBEsol, which in a charged cell gives a BRMIX warning, as it starts from neutral atoms. Every run is a single point at a structure that r²SCAN relaxed in our DFT code, in a cell that a learned potential had quenched. A defect's structure is a minimum from a search about one site. It needn't be the lowest there, nor its charge the stable one. The cell has one defect for about 100 O, and a uniform background cancels any charge. Its O are matched to the perfect film's by the least movement, which also names any vacant site, and a distance from the defect is from the nearest of that site and its H. r²SCAN and LAK are meta-GGAs, and HSE06 is a screened hybrid. A shift is a core electron's binding energy, as XPS sees it, less its element's mean in the perfect cell. An initial-state shift has no hole, and is that of the depth of r²SCAN's 1s level, for the metals too. A shift with the hole comes from the cost in total energy of taking an electron from one atom's O 1s, In 3d, Ga 2p or Zn 2p shell and out of the cell, while the valence electrons relax, without spin, and the atoms and the other core electrons are held. That cost less the 1s level's depth is set against its mean over eight O, or two atoms of that metal, drawn at random from the perfect cell, and the difference is added to the initial-state shift. A defect's cell is aligned with the perfect one on the levels of the half of the atoms that lie furthest from the defect. The atoms described are any hydroxyl's O, the nearest metal to any H on metal and, where electrons are trapped, the nearby metal or pair of metals whose spheres gain most s electrons in r²SCAN. Beside an H, those must also match the metals that hold the electrons in our DFT code. If that leaves no O or no metal, the most changed one is added, which is that within 4 Å whose 1s level the defect moves most, up or down. In, Ga and Zn count as bonded to O within 2.65, 2.35 and 2.5 Å, and to H within 2.45, 2.2 and 2.25, and H to O within 1.3. An initial-state shift can have the wrong sign beside a defect: in our first 450 or so defects, r²SCAN's hole added 0.4 to 1.0 eV at a hydroxyl, and took 0.3 to 1.0 eV from a metal with trapped electrons, 0.2 ± 0.1 from a hydride's metal and 0.1 ± 0.2 from an O beside a vacancy. Beside a charged defect that was alone, with no free carriers, the shifts would be roughly 0.2 eV higher for each positive charge and lower for each negative one, which can be 100% of them, and that isn't added. The few drawn atoms leave the zero of the shifts with a hole unsure by about 0.04 eV, or 8% of a shift of 0.5 eV. In five defects' cells, a cutoff of 600 eV or four k-points moved r²SCAN's shifts by at most 0.01 eV, or 2% of their mean size. Between gases, such shifts were within about 5% of those of PySCF with all electrons, though each metal had only two or three gases. No larger cell was tried, and no second code has repeated a film. Against hydroxyls' measured O 1s shifts in eight crystalline hydroxides and oxyhydroxides, r²SCAN's were 14% (0.16 eV) off on average, mostly too small, which passes our bar of 25%. LAK's and HSE06's were 12% off. In amorphous InGaZnO₄, ZnGa₂O₄ and ZnAl₂O₄, seven separations of O 1s from a metal's line, less the same in that metal's own oxide, were 92% (0.23 eV) off in r²SCAN, which misses that bar, though the sources themselves scatter by 0.1 to 0.3 eV. The shifts of metal–metal bonds in GaSe and InSe had the right sign and were 33% too small, but are too few for a test. No shift at a vacancy or a hydride was checked. Sites with no such form, which can be most of them, give no value. Two sites that lead to one form count once, and a quantity is over those that have it in all its methods. The methods share their atoms, so they can agree on a difference that is only the sample's scatter."], "members": [{"member": "5.84 g/cm³, cooled at 10 K/ps", "note": "Over 15 values, with a standard error of about 0.15. In 6, the form leaves a lasting rearrangement of the film. In 1, the form relaxes to another structure in HSE06.", "r²SCAN": -0.14, "LAK": -0.14, "HSE06": -0.15}, {"member": "5.53 g/cm³, cooled at 10 K/ps", "note": "Over 8 values, with a standard error of about 0.11. In 2, the form leaves a lasting rearrangement of the film. In 1, the form relaxes to another structure in HSE06.", "r²SCAN": -0.34, "LAK": -0.35, "HSE06": -0.35}, {"member": "5.24 g/cm³, cooled at 10 K/ps", "note": "Over 9 values, with a standard error of about 0.17. In 4, the form leaves a lasting rearrangement of the film.", "r²SCAN": 0.1, "LAK": 0.1, "HSE06": 0.11}, {"member": "4.75 g/cm³, cooled at 10 K/ps", "note": "Over 10 values, with a standard error of about 0.13. In 2, the form lies over another that a wider search found at its site. In 2, the form leaves a lasting rearrangement of the film.", "r²SCAN": -0.12, "LAK": -0.11, "HSE06": -0.12}], "agreement": {"margin": 0.24, "all methods": {"on_each_member's_sign": {"agree": 1, "disagree": 0, "too_close_to_tell": 3}, "on_each_pair's_order": {"agree": 1, "disagree": 0, "too_close_to_tell": 5}}, "LAK against r²SCAN": {"on_each_member's_sign": {"agree": 1, "disagree": 0, "too_close_to_tell": 3}, "on_each_pair's_order": {"agree": 1, "disagree": 0, "too_close_to_tell": 5}, "mean_difference": 0.0, "mean_absolute_difference_as_percent_of_the_mean_size": null, "mean_absolute_difference_in_changes_between_members_as_percent_of_their_mean_size": null}, "HSE06 against r²SCAN": {"on_each_member's_sign": {"agree": 1, "disagree": 0, "too_close_to_tell": 3}, "on_each_pair's_order": {"agree": 1, "disagree": 0, "too_close_to_tell": 5}, "mean_difference": -0.0025, "mean_absolute_difference_as_percent_of_the_mean_size": null, "mean_absolute_difference_in_changes_between_members_as_percent_of_their_mean_size": null}}}, {"quantity": "the mean over a film of the Zn 2p shift of the nearest metal to an H on metal at charge 0, with the hole, in eV", "methods_and_checks": ["Plane-wave PAW DFT in VASP 6.6.1, with the potentials In_d, Ga_d_GW, Zn, O and H, at 450 eV, in a periodic amorphous cell of about 72 metal atoms, made self-consistent at the one k-point (¼, ¼, ¼). Each run begins with a rough one in PBEsol, which in a charged cell gives a BRMIX warning, as it starts from neutral atoms. Every run is a single point at a structure that r²SCAN relaxed in our DFT code, in a cell that a learned potential had quenched. A defect's structure is a minimum from a search about one site. It needn't be the lowest there, nor its charge the stable one. The cell has one defect for about 100 O, and a uniform background cancels any charge. Its O are matched to the perfect film's by the least movement, which also names any vacant site, and a distance from the defect is from the nearest of that site and its H. r²SCAN and LAK are meta-GGAs, and HSE06 is a screened hybrid. A shift is a core electron's binding energy, as XPS sees it, less its element's mean in the perfect cell. An initial-state shift has no hole, and is that of the depth of r²SCAN's 1s level, for the metals too. A shift with the hole comes from the cost in total energy of taking an electron from one atom's O 1s, In 3d, Ga 2p or Zn 2p shell and out of the cell, while the valence electrons relax, without spin, and the atoms and the other core electrons are held. That cost less the 1s level's depth is set against its mean over eight O, or two atoms of that metal, drawn at random from the perfect cell, and the difference is added to the initial-state shift. A defect's cell is aligned with the perfect one on the levels of the half of the atoms that lie furthest from the defect. The atoms described are any hydroxyl's O, the nearest metal to any H on metal and, where electrons are trapped, the nearby metal or pair of metals whose spheres gain most s electrons in r²SCAN. Beside an H, those must also match the metals that hold the electrons in our DFT code. If that leaves no O or no metal, the most changed one is added, which is that within 4 Å whose 1s level the defect moves most, up or down. In, Ga and Zn count as bonded to O within 2.65, 2.35 and 2.5 Å, and to H within 2.45, 2.2 and 2.25, and H to O within 1.3. An initial-state shift can have the wrong sign beside a defect: in our first 450 or so defects, r²SCAN's hole added 0.4 to 1.0 eV at a hydroxyl, and took 0.3 to 1.0 eV from a metal with trapped electrons, 0.2 ± 0.1 from a hydride's metal and 0.1 ± 0.2 from an O beside a vacancy. Beside a charged defect that was alone, with no free carriers, the shifts would be roughly 0.2 eV higher for each positive charge and lower for each negative one, which can be 100% of them, and that isn't added. The few drawn atoms leave the zero of the shifts with a hole unsure by about 0.04 eV, or 8% of a shift of 0.5 eV. In five defects' cells, a cutoff of 600 eV or four k-points moved r²SCAN's shifts by at most 0.01 eV, or 2% of their mean size. Between gases, such shifts were within about 5% of those of PySCF with all electrons, though each metal had only two or three gases. No larger cell was tried, and no second code has repeated a film. Against hydroxyls' measured O 1s shifts in eight crystalline hydroxides and oxyhydroxides, r²SCAN's were 14% (0.16 eV) off on average, mostly too small, which passes our bar of 25%. LAK's and HSE06's were 12% off. In amorphous InGaZnO₄, ZnGa₂O₄ and ZnAl₂O₄, seven separations of O 1s from a metal's line, less the same in that metal's own oxide, were 92% (0.23 eV) off in r²SCAN, which misses that bar, though the sources themselves scatter by 0.1 to 0.3 eV. The shifts of metal–metal bonds in GaSe and InSe had the right sign and were 33% too small, but are too few for a test. No shift at a vacancy or a hydride was checked. Sites with no such form, which can be most of them, give no value. Two sites that lead to one form count once, and a quantity is over those that have it in all its methods. The methods share their atoms, so they can agree on a difference that is only the sample's scatter."], "members": [{"member": "5.84 g/cm³, cooled at 10 K/ps", "note": "Over 14 values, with a standard error of about 0.08. In 5, the form leaves a lasting rearrangement of the film. In 2, the form relaxes to another structure in HSE06.", "r²SCAN": 0.16, "LAK": 0.14, "HSE06": 0.15}, {"member": "5.53 g/cm³, cooled at 10 K/ps", "note": "Over 4 values, with a standard error of about 0.13. In 2, the form leaves a lasting rearrangement of the film.", "r²SCAN": 0.13, "LAK": 0.1, "HSE06": 0.13}, {"member": "5.24 g/cm³, cooled at 10 K/ps", "note": "Over 6 values, with a standard error of about 0.14. In 4, the form leaves a lasting rearrangement of the film.", "r²SCAN": 0.05, "LAK": 0.03, "HSE06": 0.01}, {"member": "4.75 g/cm³, cooled at 10 K/ps", "note": "Over 6 values, with a standard error of about 0.15. In 2, the form lies over another that a wider search found at its site. In 1, the form leaves a lasting rearrangement of the film.", "r²SCAN": 0.08, "LAK": 0.09, "HSE06": 0.07}], "agreement": {"margin": 0.21, "all methods": {"on_each_member's_sign": {"agree": 0, "disagree": 0, "too_close_to_tell": 4}, "on_each_pair's_order": {"agree": 0, "disagree": 0, "too_close_to_tell": 6}}, "LAK against r²SCAN": {"on_each_member's_sign": {"agree": 0, "disagree": 0, "too_close_to_tell": 4}, "on_each_pair's_order": {"agree": 0, "disagree": 0, "too_close_to_tell": 6}, "mean_difference": -0.015, "mean_absolute_difference_as_percent_of_the_mean_size": null, "mean_absolute_difference_in_changes_between_members_as_percent_of_their_mean_size": null}, "HSE06 against r²SCAN": {"on_each_member's_sign": {"agree": 0, "disagree": 0, "too_close_to_tell": 4}, "on_each_pair's_order": {"agree": 0, "disagree": 0, "too_close_to_tell": 6}, "mean_difference": -0.015, "mean_absolute_difference_as_percent_of_the_mean_size": null, "mean_absolute_difference_in_changes_between_members_as_percent_of_their_mean_size": null}}}, {"quantity": "the mean over a film of the change from the perfect film in the mean initial-state shift of the O other than a hydroxyl's within 4 Å of the defect at charge +2, in eV", "methods_and_checks": ["Plane-wave PAW DFT in VASP 6.6.1, with the potentials In_d, Ga_d_GW, Zn, O and H, at 450 eV, in a periodic amorphous cell of about 72 metal atoms, made self-consistent at the one k-point (¼, ¼, ¼). Each run begins with a rough one in PBEsol, which in a charged cell gives a BRMIX warning, as it starts from neutral atoms. Every run is a single point at a structure that r²SCAN relaxed in our DFT code, in a cell that a learned potential had quenched. A defect's structure is a minimum from a search about one site. It needn't be the lowest there, nor its charge the stable one. The cell has one defect for about 100 O, and a uniform background cancels any charge. Its O are matched to the perfect film's by the least movement, which also names any vacant site, and a distance from the defect is from the nearest of that site and its H. r²SCAN and LAK are meta-GGAs, and HSE06 is a screened hybrid. A shift is a core electron's binding energy, as XPS sees it, less its element's mean in the perfect cell. An initial-state shift has no hole, and is that of the depth of r²SCAN's 1s level, for the metals too. A shift with the hole comes from the cost in total energy of taking an electron from one atom's O 1s, In 3d, Ga 2p or Zn 2p shell and out of the cell, while the valence electrons relax, without spin, and the atoms and the other core electrons are held. That cost less the 1s level's depth is set against its mean over eight O, or two atoms of that metal, drawn at random from the perfect cell, and the difference is added to the initial-state shift. A defect's cell is aligned with the perfect one on the levels of the half of the atoms that lie furthest from the defect. The atoms described are any hydroxyl's O, the nearest metal to any H on metal and, where electrons are trapped, the nearby metal or pair of metals whose spheres gain most s electrons in r²SCAN. Beside an H, those must also match the metals that hold the electrons in our DFT code. If that leaves no O or no metal, the most changed one is added, which is that within 4 Å whose 1s level the defect moves most, up or down. In, Ga and Zn count as bonded to O within 2.65, 2.35 and 2.5 Å, and to H within 2.45, 2.2 and 2.25, and H to O within 1.3. An initial-state shift can have the wrong sign beside a defect: in our first 450 or so defects, r²SCAN's hole added 0.4 to 1.0 eV at a hydroxyl, and took 0.3 to 1.0 eV from a metal with trapped electrons, 0.2 ± 0.1 from a hydride's metal and 0.1 ± 0.2 from an O beside a vacancy. Beside a charged defect that was alone, with no free carriers, the shifts would be roughly 0.2 eV higher for each positive charge and lower for each negative one, which can be 100% of them, and that isn't added. The few drawn atoms leave the zero of the shifts with a hole unsure by about 0.04 eV, or 8% of a shift of 0.5 eV. In five defects' cells, a cutoff of 600 eV or four k-points moved r²SCAN's shifts by at most 0.01 eV, or 2% of their mean size. Between gases, such shifts were within about 5% of those of PySCF with all electrons, though each metal had only two or three gases. No larger cell was tried, and no second code has repeated a film. Against hydroxyls' measured O 1s shifts in eight crystalline hydroxides and oxyhydroxides, r²SCAN's were 14% (0.16 eV) off on average, mostly too small, which passes our bar of 25%. LAK's and HSE06's were 12% off. In amorphous InGaZnO₄, ZnGa₂O₄ and ZnAl₂O₄, seven separations of O 1s from a metal's line, less the same in that metal's own oxide, were 92% (0.23 eV) off in r²SCAN, which misses that bar, though the sources themselves scatter by 0.1 to 0.3 eV. The shifts of metal–metal bonds in GaSe and InSe had the right sign and were 33% too small, but are too few for a test. No shift at a vacancy or a hydride was checked. Sites with no such form, which can be most of them, give no value. Two sites that lead to one form count once, and a quantity is over those that have it in all its methods. The methods share their atoms, so they can agree on a difference that is only the sample's scatter."], "members": [{"member": "5.84 g/cm³, cooled at 10 K/ps", "note": "Over 15 values, with a standard error of about 0.02. In 2, the form leaves a lasting rearrangement of the film. In 1, the form relaxes to another structure in HSE06.", "r²SCAN": 0.14}, {"member": "5.53 g/cm³, cooled at 10 K/ps", "note": "Over 8 values, with a standard error of about 0.02. In 1, the form leaves a lasting rearrangement of the film.", "r²SCAN": 0.21}, {"member": "5.24 g/cm³, cooled at 10 K/ps", "note": "Over 8 values, with a standard error of about 0.04. In 1, the form leaves a lasting rearrangement of the film.", "r²SCAN": 0.17}, {"member": "4.75 g/cm³, cooled at 10 K/ps", "note": "Over 8 values, with a standard error of about 0.02. In 1, the form leaves a lasting rearrangement of the film.", "r²SCAN": 0.26}]}, {"quantity": "the mean over a film of the change from the perfect film in the mean initial-state shift of the O within 4 Å of the defect at charge 0, in eV", "methods_and_checks": ["Plane-wave PAW DFT in VASP 6.6.1, with the potentials In_d, Ga_d_GW, Zn, O and H, at 450 eV, in a periodic amorphous cell of about 72 metal atoms, made self-consistent at the one k-point (¼, ¼, ¼). Each run begins with a rough one in PBEsol, which in a charged cell gives a BRMIX warning, as it starts from neutral atoms. Every run is a single point at a structure that r²SCAN relaxed in our DFT code, in a cell that a learned potential had quenched. A defect's structure is a minimum from a search about one site. It needn't be the lowest there, nor its charge the stable one. The cell has one defect for about 100 O, and a uniform background cancels any charge. Its O are matched to the perfect film's by the least movement, which also names any vacant site, and a distance from the defect is from the nearest of that site and its H. r²SCAN and LAK are meta-GGAs, and HSE06 is a screened hybrid. A shift is a core electron's binding energy, as XPS sees it, less its element's mean in the perfect cell. An initial-state shift has no hole, and is that of the depth of r²SCAN's 1s level, for the metals too. A shift with the hole comes from the cost in total energy of taking an electron from one atom's O 1s, In 3d, Ga 2p or Zn 2p shell and out of the cell, while the valence electrons relax, without spin, and the atoms and the other core electrons are held. That cost less the 1s level's depth is set against its mean over eight O, or two atoms of that metal, drawn at random from the perfect cell, and the difference is added to the initial-state shift. A defect's cell is aligned with the perfect one on the levels of the half of the atoms that lie furthest from the defect. The atoms described are any hydroxyl's O, the nearest metal to any H on metal and, where electrons are trapped, the nearby metal or pair of metals whose spheres gain most s electrons in r²SCAN. Beside an H, those must also match the metals that hold the electrons in our DFT code. If that leaves no O or no metal, the most changed one is added, which is that within 4 Å whose 1s level the defect moves most, up or down. In, Ga and Zn count as bonded to O within 2.65, 2.35 and 2.5 Å, and to H within 2.45, 2.2 and 2.25, and H to O within 1.3. An initial-state shift can have the wrong sign beside a defect: in our first 450 or so defects, r²SCAN's hole added 0.4 to 1.0 eV at a hydroxyl, and took 0.3 to 1.0 eV from a metal with trapped electrons, 0.2 ± 0.1 from a hydride's metal and 0.1 ± 0.2 from an O beside a vacancy. Beside a charged defect that was alone, with no free carriers, the shifts would be roughly 0.2 eV higher for each positive charge and lower for each negative one, which can be 100% of them, and that isn't added. The few drawn atoms leave the zero of the shifts with a hole unsure by about 0.04 eV, or 8% of a shift of 0.5 eV. In five defects' cells, a cutoff of 600 eV or four k-points moved r²SCAN's shifts by at most 0.01 eV, or 2% of their mean size. Between gases, such shifts were within about 5% of those of PySCF with all electrons, though each metal had only two or three gases. No larger cell was tried, and no second code has repeated a film. Against hydroxyls' measured O 1s shifts in eight crystalline hydroxides and oxyhydroxides, r²SCAN's were 14% (0.16 eV) off on average, mostly too small, which passes our bar of 25%. LAK's and HSE06's were 12% off. In amorphous InGaZnO₄, ZnGa₂O₄ and ZnAl₂O₄, seven separations of O 1s from a metal's line, less the same in that metal's own oxide, were 92% (0.23 eV) off in r²SCAN, which misses that bar, though the sources themselves scatter by 0.1 to 0.3 eV. The shifts of metal–metal bonds in GaSe and InSe had the right sign and were 33% too small, but are too few for a test. No shift at a vacancy or a hydride was checked. Sites with no such form, which can be most of them, give no value. Two sites that lead to one form count once, and a quantity is over those that have it in all its methods. The methods share their atoms, so they can agree on a difference that is only the sample's scatter."], "members": [{"member": "5.84 g/cm³, cooled at 10 K/ps", "note": "Over 15 values, with a standard error of about 0.02. In 6, the form leaves a lasting rearrangement of the film. In 1, the form relaxes to another structure in HSE06.", "r²SCAN": 0.0}, {"member": "5.53 g/cm³, cooled at 10 K/ps", "note": "Over 8 values, with a standard error of about 0.02. In 2, the form leaves a lasting rearrangement of the film. In 1, the form relaxes to another structure in HSE06.", "r²SCAN": -0.05}, {"member": "5.24 g/cm³, cooled at 10 K/ps", "note": "Over 9 values, with a standard error of about 0.03. In 4, the form leaves a lasting rearrangement of the film.", "r²SCAN": 0.03}, {"member": "4.75 g/cm³, cooled at 10 K/ps", "note": "Over 10 values, with a standard error of about 0.02. In 2, the form lies over another that a wider search found at its site. In 2, the form leaves a lasting rearrangement of the film.", "r²SCAN": 0.01}]}, {"quantity": "the mean over a film of the change from the perfect film in the number of the cell's O other than a hydroxyl's with an initial-state shift of over +0.8 eV at charge +2", "methods_and_checks": ["Plane-wave PAW DFT in VASP 6.6.1, with the potentials In_d, Ga_d_GW, Zn, O and H, at 450 eV, in a periodic amorphous cell of about 72 metal atoms, made self-consistent at the one k-point (¼, ¼, ¼). Each run begins with a rough one in PBEsol, which in a charged cell gives a BRMIX warning, as it starts from neutral atoms. Every run is a single point at a structure that r²SCAN relaxed in our DFT code, in a cell that a learned potential had quenched. A defect's structure is a minimum from a search about one site. It needn't be the lowest there, nor its charge the stable one. The cell has one defect for about 100 O, and a uniform background cancels any charge. Its O are matched to the perfect film's by the least movement, which also names any vacant site, and a distance from the defect is from the nearest of that site and its H. r²SCAN and LAK are meta-GGAs, and HSE06 is a screened hybrid. A shift is a core electron's binding energy, as XPS sees it, less its element's mean in the perfect cell. An initial-state shift has no hole, and is that of the depth of r²SCAN's 1s level, for the metals too. A shift with the hole comes from the cost in total energy of taking an electron from one atom's O 1s, In 3d, Ga 2p or Zn 2p shell and out of the cell, while the valence electrons relax, without spin, and the atoms and the other core electrons are held. That cost less the 1s level's depth is set against its mean over eight O, or two atoms of that metal, drawn at random from the perfect cell, and the difference is added to the initial-state shift. A defect's cell is aligned with the perfect one on the levels of the half of the atoms that lie furthest from the defect. The atoms described are any hydroxyl's O, the nearest metal to any H on metal and, where electrons are trapped, the nearby metal or pair of metals whose spheres gain most s electrons in r²SCAN. Beside an H, those must also match the metals that hold the electrons in our DFT code. If that leaves no O or no metal, the most changed one is added, which is that within 4 Å whose 1s level the defect moves most, up or down. In, Ga and Zn count as bonded to O within 2.65, 2.35 and 2.5 Å, and to H within 2.45, 2.2 and 2.25, and H to O within 1.3. An initial-state shift can have the wrong sign beside a defect: in our first 450 or so defects, r²SCAN's hole added 0.4 to 1.0 eV at a hydroxyl, and took 0.3 to 1.0 eV from a metal with trapped electrons, 0.2 ± 0.1 from a hydride's metal and 0.1 ± 0.2 from an O beside a vacancy. Beside a charged defect that was alone, with no free carriers, the shifts would be roughly 0.2 eV higher for each positive charge and lower for each negative one, which can be 100% of them, and that isn't added. The few drawn atoms leave the zero of the shifts with a hole unsure by about 0.04 eV, or 8% of a shift of 0.5 eV. In five defects' cells, a cutoff of 600 eV or four k-points moved r²SCAN's shifts by at most 0.01 eV, or 2% of their mean size. Between gases, such shifts were within about 5% of those of PySCF with all electrons, though each metal had only two or three gases. No larger cell was tried, and no second code has repeated a film. Against hydroxyls' measured O 1s shifts in eight crystalline hydroxides and oxyhydroxides, r²SCAN's were 14% (0.16 eV) off on average, mostly too small, which passes our bar of 25%. LAK's and HSE06's were 12% off. In amorphous InGaZnO₄, ZnGa₂O₄ and ZnAl₂O₄, seven separations of O 1s from a metal's line, less the same in that metal's own oxide, were 92% (0.23 eV) off in r²SCAN, which misses that bar, though the sources themselves scatter by 0.1 to 0.3 eV. The shifts of metal–metal bonds in GaSe and InSe had the right sign and were 33% too small, but are too few for a test. No shift at a vacancy or a hydride was checked. Sites with no such form, which can be most of them, give no value. Two sites that lead to one form count once, and a quantity is over those that have it in all its methods. The methods share their atoms, so they can agree on a difference that is only the sample's scatter."], "members": [{"member": "5.84 g/cm³, cooled at 10 K/ps", "note": "Over 15 values, with a standard error of about 0.50. In 2, the form leaves a lasting rearrangement of the film. In 1, the form relaxes to another structure in HSE06.", "r²SCAN": 1.33}, {"member": "5.53 g/cm³, cooled at 10 K/ps", "note": "Over 8 values, with a standard error of about 0.73. In 1, the form leaves a lasting rearrangement of the film.", "r²SCAN": 1.0}, {"member": "5.24 g/cm³, cooled at 10 K/ps", "note": "Over 8 values, with a standard error of about 0.57. In 1, the form leaves a lasting rearrangement of the film.", "r²SCAN": 1.5}, {"member": "4.75 g/cm³, cooled at 10 K/ps", "note": "Over 8 values, with a standard error of about 0.50. In 1, the form leaves a lasting rearrangement of the film.", "r²SCAN": 1.5}]}, {"quantity": "the mean over a film of the change from the perfect film in the number of the cell's O with an initial-state shift of over +0.8 eV at charge 0", "methods_and_checks": ["Plane-wave PAW DFT in VASP 6.6.1, with the potentials In_d, Ga_d_GW, Zn, O and H, at 450 eV, in a periodic amorphous cell of about 72 metal atoms, made self-consistent at the one k-point (¼, ¼, ¼). Each run begins with a rough one in PBEsol, which in a charged cell gives a BRMIX warning, as it starts from neutral atoms. Every run is a single point at a structure that r²SCAN relaxed in our DFT code, in a cell that a learned potential had quenched. A defect's structure is a minimum from a search about one site. It needn't be the lowest there, nor its charge the stable one. The cell has one defect for about 100 O, and a uniform background cancels any charge. Its O are matched to the perfect film's by the least movement, which also names any vacant site, and a distance from the defect is from the nearest of that site and its H. r²SCAN and LAK are meta-GGAs, and HSE06 is a screened hybrid. A shift is a core electron's binding energy, as XPS sees it, less its element's mean in the perfect cell. An initial-state shift has no hole, and is that of the depth of r²SCAN's 1s level, for the metals too. A shift with the hole comes from the cost in total energy of taking an electron from one atom's O 1s, In 3d, Ga 2p or Zn 2p shell and out of the cell, while the valence electrons relax, without spin, and the atoms and the other core electrons are held. That cost less the 1s level's depth is set against its mean over eight O, or two atoms of that metal, drawn at random from the perfect cell, and the difference is added to the initial-state shift. A defect's cell is aligned with the perfect one on the levels of the half of the atoms that lie furthest from the defect. The atoms described are any hydroxyl's O, the nearest metal to any H on metal and, where electrons are trapped, the nearby metal or pair of metals whose spheres gain most s electrons in r²SCAN. Beside an H, those must also match the metals that hold the electrons in our DFT code. If that leaves no O or no metal, the most changed one is added, which is that within 4 Å whose 1s level the defect moves most, up or down. In, Ga and Zn count as bonded to O within 2.65, 2.35 and 2.5 Å, and to H within 2.45, 2.2 and 2.25, and H to O within 1.3. An initial-state shift can have the wrong sign beside a defect: in our first 450 or so defects, r²SCAN's hole added 0.4 to 1.0 eV at a hydroxyl, and took 0.3 to 1.0 eV from a metal with trapped electrons, 0.2 ± 0.1 from a hydride's metal and 0.1 ± 0.2 from an O beside a vacancy. Beside a charged defect that was alone, with no free carriers, the shifts would be roughly 0.2 eV higher for each positive charge and lower for each negative one, which can be 100% of them, and that isn't added. The few drawn atoms leave the zero of the shifts with a hole unsure by about 0.04 eV, or 8% of a shift of 0.5 eV. In five defects' cells, a cutoff of 600 eV or four k-points moved r²SCAN's shifts by at most 0.01 eV, or 2% of their mean size. Between gases, such shifts were within about 5% of those of PySCF with all electrons, though each metal had only two or three gases. No larger cell was tried, and no second code has repeated a film. Against hydroxyls' measured O 1s shifts in eight crystalline hydroxides and oxyhydroxides, r²SCAN's were 14% (0.16 eV) off on average, mostly too small, which passes our bar of 25%. LAK's and HSE06's were 12% off. In amorphous InGaZnO₄, ZnGa₂O₄ and ZnAl₂O₄, seven separations of O 1s from a metal's line, less the same in that metal's own oxide, were 92% (0.23 eV) off in r²SCAN, which misses that bar, though the sources themselves scatter by 0.1 to 0.3 eV. The shifts of metal–metal bonds in GaSe and InSe had the right sign and were 33% too small, but are too few for a test. No shift at a vacancy or a hydride was checked. Sites with no such form, which can be most of them, give no value. Two sites that lead to one form count once, and a quantity is over those that have it in all its methods. The methods share their atoms, so they can agree on a difference that is only the sample's scatter."], "members": [{"member": "5.84 g/cm³, cooled at 10 K/ps", "note": "Over 15 values, with a standard error of about 0.19. In 6, the form leaves a lasting rearrangement of the film. In 1, the form relaxes to another structure in HSE06.", "r²SCAN": 0.33}, {"member": "5.53 g/cm³, cooled at 10 K/ps", "note": "Over 8 values, with a standard error of about 0.57. In 2, the form leaves a lasting rearrangement of the film. In 1, the form relaxes to another structure in HSE06.", "r²SCAN": 0.0}, {"member": "5.24 g/cm³, cooled at 10 K/ps", "note": "Over 9 values, with a standard error of about 0.56. In 4, the form leaves a lasting rearrangement of the film.", "r²SCAN": -0.11}, {"member": "4.75 g/cm³, cooled at 10 K/ps", "note": "Over 10 values, with a standard error of about 0.28. In 2, the form lies over another that a wider search found at its site. In 2, the form leaves a lasting rearrangement of the film.", "r²SCAN": -0.1}]}]}